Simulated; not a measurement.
{"formula": "Ti2Bi3Sb", "space_group": "Fmm2", "property": "magnetic moments under pressure", "method": {"name": "r²SCAN, from cells of slightly less and more volume with the shape and atoms relaxed, at 0 K", "program": "dft", "known_error": "In our tests of r²SCAN on three strongly magnetic metals, the net moment's fall with pressure was within 12% of the measured one in two of them, but three times too small in YFe₂, and in 29 crystals whose d ln m/d ln V was 1 or more, another meta-GGA found no magnetic order in half, and typically differed by a factor of two in the rest."}, "notes": ["The values leave out spin–orbit coupling."], "caution": "The crystal's structure or ground state is in some doubt; see the notes after the results.", "structure": {"cell": {"a": 5.889, "b": 9.772, "c": 9.893}, "sites": [["Ti", "8b", 0.25, 0.25, 0], ["Bi", "4a", 0, 0, 0.0991], ["Bi", "8c", 0, 0.157, 0.7506], ["Sb", "4a", 0, 0, 0.4092]], "relaxed_in": "r²SCAN", "starting_structure": "a calculated one from the Open Quantum Materials Database"}, "values": {"log_moment_slope_with_log_volume": 5.46, "hydrostatic_bulk_modulus_GPa": 75.1}, "ground_state": {"method": "r²SCAN", "program": "dft", "energy_above_hull_meV_per_atom": 59, "magnetic_order": "antiferromagnetic"}, "notes_on_the_results": {"notes": ["With 2% less and more volume (steps of 0.02 in ln V), and the shape and atoms relaxed, in the same magnetic order, the pressure changes by +1.58 and −1.43 GPa, which is a bulk modulus of 75.1 GPa. Each 1% of volume changes a by 0.37%, b by 0.31% and c by 0.33%.", "The integral of the spin density's size, which is 0.30 μB per atom, changes by −11.31% when squeezed and by +10.53% when stretched, so d ln m/d ln V is 5.46.", "The remaining notes are on the crystal's structure and ground state.", "Only some starts reach its moments, and DFT often gives such a metal moments that the real one lacks, so this one's may not be real."]}, "run_times": {"this_property": ["r²SCAN relaxation in a fixed cell, 6 runs (12 atoms, 300 k-points, spin-polarised, 3 steps): 20 to 78 s each on 16 vCPUs, summing to 5.7 min."]}}